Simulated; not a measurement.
{"formula": "La6MgAl5", "space_group": "Cmmm", "property": "Bader charges", "method": {"name": "r²SCAN, with Bader's analysis of the density", "program": "our DFT code", "known_error": "In our tests on over 100 crystals, our DFT code's and VASP's mean charges of an element differed by 0.01 e in the median, and by about 0.3 e at most, in perchlorates, where our DFT code's match a calculation with all the electrons."}, "notes": ["Sites are numbered by element in the order of the structure's list, and are given only where an element's atoms differ by 0.05 e or more.", "A Bader charge is not an oxidation state: in a salt it's usually smaller, and in an alloy it also counts how the atoms share the space.", "Our own script averages the atoms' charges, and gives any maximum of the density on a bond between two like atoms of a non-metal or metalloid to those atoms.", "Electrons between the atoms, as in an electride, count as an atom's unless the density has a maximum there."], "values": {"mean_charges_e": {"La": 1.06, "Mg": 0.25, "Al": -1.32}, "charges_of_unlike_sites_e": {"La1": 1.02, "La2": 1.07, "Al1": -1.36, "Al2": -1.46, "Al3": -1.15}, "mean_basin_volumes_Å3": {"La": 26.3, "Mg": 19.5, "Al": 32.4}}, "structure": {"cell": {"a": 5.432, "b": 16.327, "c": 7.655}, "sites": [["La", "4k", 0, 0, 0.2579], ["La", "8n", 0, 0.3294, 0.2511], ["Mg", "2b", 0.5, 0, 0], ["Al", "2c", 0.5, 0, 0.5], ["Al", "4i", 0, 0.159, 0], ["Al", "4j", 0, 0.1655, 0.5]], "relaxed_in": "r²SCAN", "starting_structure": "a calculated one from the Alexandria database"}, "ground_state": {"method": "r²SCAN", "program": "our DFT code", "energy_above_hull_meV_per_atom": 65, "magnetic_order": "none"}, "run_times": {"this_property": ["Our DFT code, r²SCAN single point with Bader charges (12 atoms, 270 k-points): 15 s on 16 vCPUs (AMD EPYC)."]}}